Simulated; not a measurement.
{"formula": "Lu7Ni2Te2", "space_group": "Imm2", "property": "plasma frequency and Fermi velocity", "method": {"name": "r²SCAN", "program": "The DFT code and BoltzTraP2 26.3.1", "known_error": "In our tests on 28 metals, its plasma frequencies missed the measured ones by 13% in the median and were mostly too high, most of all in the magnets Fe and FeSn, at 1.7 and 2.6 times the measured."}, "notes": ["BoltzTraP2 interpolated the bands from 359 irreducible k-points. The sums over the Fermi surface are at 300 K, without spin–orbit coupling. The plasma frequency is Drude's, unscreened. All electrons are taken to have one mean free path λ, which isn't calculated. Correlations that make electrons heavier are left out.", "These are the figures of the magnetic order that is given, and can change much with that order."], "caution": "The crystal's structure or ground state is in some doubt; see the notes after the results.", "structure": {"cell": {"a": 3.793, "b": 15.053, "c": 9.382}, "sites": [["Lu", "2a", 0, 0, 0], ["Lu", "4d", 0, 0.1349, 0.4164], ["Lu", "4d", 0, 0.3139, 0.6215], ["Lu", "4d", 0, 0.3543, 0.2725], ["Ni", "4d", 0, 0.2363, 0.9307], ["Te", "2a", 0, 0, 0.6604], ["Te", "2b", 0, 0.5, 0.7645]], "relaxed_in": "r²SCAN", "starting_structure": "a measured one from the Crystallography Open Database"}, "values": {"plasma_frequency_eV": 2.18, "rms_fermi_velocity_1e5_m_per_s": 2.49, "resistivity_times_mean_free_path_1e-16_ohm_m2": 29.4, "lowest_plasma_frequency_eV": 0.88, "highest_plasma_frequency_eV": 3.51, "resistivity_times_mean_free_path_along_best_axis_1e-16_ohm_m2": 12.2, "resistivity_times_mean_free_path_along_worst_axis_1e-16_ohm_m2": 134, "spin_polarisation_of_current_percent": 9}, "ground_state": {"method": "r²SCAN", "program": "dft", "energy_above_hull_meV_per_atom": 0, "magnetic_order": "ferromagnetic", "kind_of_order_is_decided_in_this_method": false}, "notes_on_the_results": {"notes": ["The plasma frequency is 3.51 eV along a, 1.09 along c and 0.88 along b, with a root mean square of 2.18.", "The resistivity times λ is 12.2 × 10⁻¹⁶ Ω m² along a, 80.4 along c and 134 along b, with a harmonic mean of 29.4.", "The mean plasma frequency is 1.61 eV for the majority spin and 1.47 eV for the minority spin, which add in squares. In these sums the two spins have 0.37 and 0.35 states per eV and atom, with root-mean-square velocities of 2.56 and 2.41 × 10⁵ m/s. With one relaxation time, the current's spin polarisation is 9%, in favour of the majority spin.", "The remaining notes are on the crystal's structure and ground state.", "The magnetic order is undecided, since the lowest states are too close to rank with confidence. DFT often gives a metal weak moments that the real one lacks, so this one's may not be real."]}, "run_times": {"this_property": ["r²SCAN single point with band energies, 8 runs (11 atoms, 320 k-points, spin-polarised): from 99 s (bands at 144 k-points) to 2.2 min (bands at 160 k-points) on 16 vCPUs (AMD EPYC), summing to 15 min.", "BoltzTraP2, band interpolation and Boltzmann transport, 3 runs (11 atoms, 16 bands): from 4 s (60 irreducible k-points) to 5 s (359 irreducible k-points) on 4 vCPUs (Intel Xeon), summing to 14 s.", "Together these used 4.1 vCPU-hours."]}}